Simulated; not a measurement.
{"material": "amorphous As₂₁Ge₁₇Te₆₂", "family": "infrared chalcogenide glasses", "design": {"base": "Te", "second": "Ge", "second_percent": 17, "third": "As", "third_percent": 21, "fourth": null, "fourth_percent": 0}, "nominal_atomic_percent": {"As": 21.0, "Ge": 17.0, "Te": 62.0}, "method": "One cell of this glass, which learned potentials quenched from the melt and DFT then relaxed. One cell's values scatter about the glass's. The melts were cooled under a load, which was chosen to bring six trial glasses near their measured densities. So fast a quench leaves more disorder than a real glass has, and the composition may really crystallise or unmix. VASP then calculated the cells in r²SCAN+rVV10 at one k-point, without spin. A cell counts as relaxed if no force is over 0.15 eV/Å. A learned potential proposes how the ions follow a strain or a field, and directions in which it slides are pinned. That can leave one cell's modulus a fifth too high. The moduli are Voigt's averages, an upper bound. Neighbours are counted within 0.4 Å of the sum of their covalent radii but not across four-membered rings, and their means are over the atoms. The mean bond length averages each kind of bond's median. The formation energy is from the elements' crystals and molecules, whose runs had their own cutoff and k-meshes, with no correction. The electrons' responses are plain r²SCAN's. The spectrum is of independent electrons on a finer mesh, with the empty bands raised by HSE06's shift. Tauc's line is fitted where α is 100,000 to 400,000 per cm. The index is at 1550 nm, from that spectrum alone. The index leaves out the defects' absorption, below the Tauc gap or under 0.25 eV in r²SCAN. A nearly gapless cell's index can be a fifth from the others'.", "check_against_measurements": {"summary": "Against measurements on chalcogenide films and glasses, this method's mean error, and its root-mean-square error in a change, were: density 3% low and 4% (32 cases, and 1 with no value); Young's modulus 14% low and 20% (32 cases); index 7% high and 11% (18 cases); dielectric constant κ 4% high and 24% (8 cases, and 2 with no value); Tauc gap 22% low and 29% (27 cases). Over amorphous materials of all sorts, they were 1% high and 2% for 50 bond lengths, and 1% high and 13% for 53 coordination numbers. Between like materials the Tauc gap did no better than predicting no change. There were too few cases to judge dielectric constant κ. No formation energy or thermal conductivity was compared.", "properties": {"density": {"bar": "met", "least_change_taken_as_resolved": "10%"}, "Young's modulus": {"bar": "missed, with an error in a change of 20%, against a bar of 13% and 44% for predicting no change", "least_change_taken_as_resolved": "22%"}, "refractive index": {"bar": "missed, with an error in a change of 11%, against a bar of 3.5% and 22% for predicting no change", "least_change_taken_as_resolved": "13%"}, "mean bond length": {"bar": "missed, with an error in a change of 2.7% among films, against a bar of 2% and 22% for predicting no change", "least_change_taken_as_resolved": "4%"}, "mean coordination number": {"bar": "missed, with an error in a change of 13% (15% among films), against a bar of 10% and 69% for predicting no change", "least_change_taken_as_resolved": "17%"}}, "failed": {"Tauc gap, between like materials": "an error in a change of 29%, against a bar of 9% and 24% for predicting no change"}}, "atoms_in_the_cell": {"As": 22, "Ge": 17, "Te": 63}, "density_g_per_cm3": 5.264, "youngs_modulus_gpa": 16.205, "mean_coordination": 2.569, "mean_bond_length_angstrom": 2.635, "formation_energy_ev_per_atom": 0.08, "bulk_modulus_gpa": 15.391, "shear_modulus_gpa": 6.117, "failures": [], "structure_from_the_learned_potential": {"cubic_cell_side_angstrom": 14.998, "positions_angstrom": {"As": [[14.297, 10.307, 9.935], [5.182, 0.016, 4.615], [7.599, 13.963, 12.493], [4.73, 10.065, 6.157], [8.695, 4.217, 4.133], [7.115, 7.565, 7.83], [13.476, 2.61, 11.762], [3.594, 14.61, 13.298], [8.928, 14.198, 8.569], [2.911, 1.845, 1.829], [5.868, 5.678, 6.826], [11.392, 2.212, 7.68], [12.235, 8.208, 1.904], [3.112, 11.156, 10.72], [12.623, 11.904, 8.997], [14.846, 4.008, 2.288], [4.071, 14.75, 2.42], [7.245, 7.874, 3.594], [3.574, 9.967, 1.707], [11.179, 10.402, 7.641], [3.518, 6.453, 7.143], [4.181, 0.329, 11.008]], "Ge": [[1.821, 3.685, 11.73], [0.442, 5.911, 5.56], [7.346, 10.291, 3.027], [4.293, 5.976, 13.686], [8.537, 4.134, 0.406], [10.608, 9.316, 11.073], [1.137, 11.828, 9.403], [14.274, 2.798, 9.387], [4.493, 13.08, 10.074], [11.713, 1.144, 1.869], [14.04, 0.078, 1.915], [12.092, 11.738, 0.976], [6.903, 8.891, 5.799], [3.646, 8.024, 5.275], [9.072, 0.445, 5.329], [8.253, 6.303, 12.133], [0.054, 9.309, 6.534]], "Te": [[5.77, 13.567, 14.322], [8.08, 4.621, 10.133], [12.371, 7.505, 4.498], [4.301, 3.646, 12.541], [6.749, 11.99, 10.87], [8.381, 11.822, 1.157], [8.675, 10.739, 5.293], [13.594, 0.845, 7.825], [4.868, 13.373, 7.538], [11.225, 8.09, 8.871], [9.35, 5.387, 6.277], [1.342, 11.585, 6.822], [7.515, 14.176, 3.657], [12.746, 10.217, 5.483], [10.25, 10.343, 14.704], [7.447, 1.963, 1.355], [5.522, 2.55, 5.028], [2.345, 14.762, 7.181], [13.466, 4.529, 4.473], [2.047, 13.411, 3.456], [1.171, 8.041, 0.321], [14.017, 10.146, 1.734], [3.936, 8.258, 12.459], [12.779, 3.289, 0.669], [7.711, 1.303, 7.388], [10.92, 12.737, 3.101], [7.582, 11.841, 8.057], [5.515, 4.522, 9.185], [10.313, 1.632, 10.083], [2.261, 7.172, 10.398], [10.66, 2.246, 4.181], [4.815, 3.546, 2.486], [10.744, 11.94, 10.801], [10.738, 5.743, 12.533], [1.827, 3.236, 9.17], [1.173, 14.446, 9.686], [6.701, 1.036, 11.233], [4.998, 8.97, 8.716], [2.005, 12.165, 0.95], [9.813, 5.598, 2.157], [13.466, 13.534, 4.02], [0.43, 5.88, 11.995], [12.245, 0.302, 11.505], [2.548, 5.614, 0.61], [5.039, 11.424, 3.464], [4.793, 7.246, 3.057], [13.191, 13.694, 14.716], [6.915, 6.128, 14.536], [5.379, 9.594, 14.898], [9.673, 0.505, 0.255], [12.425, 8.551, 12.87], [8.118, 8.87, 11.734], [1.146, 8.239, 4.29], [1.077, 2.057, 3.702], [2.557, 4.461, 5.635], [10.129, 3.11, 13.582], [2.081, 12.435, 12.79], [14.159, 10.738, 12.5], [10.729, 13.883, 6.653], [14.591, 7.015, 7.777], [12.551, 4.503, 8.374], [13.793, 6.503, 0.603], [0.626, 1.745, 12.972]]}}, "structure_relaxed_by_dft": {"cubic_cell_side_angstrom": 15.103, "positions_angstrom": {"As": [[14.593, 10.389, 9.943], [5.005, 0.171, 4.668], [7.669, 14.218, 12.72], [4.598, 10.052, 6.2], [8.67, 4.345, 3.87], [7.186, 7.634, 7.66], [13.645, 2.379, 11.895], [3.612, 14.685, 13.195], [9.015, 14.461, 8.673], [2.532, 1.658, 1.836], [5.889, 5.631, 6.916], [11.616, 2.448, 7.738], [11.992, 8.513, 1.729], [3.357, 11.145, 10.552], [13.005, 12.01, 8.866], [14.837, 3.998, 2.768], [3.907, 14.828, 2.441], [7.356, 8.033, 3.547], [3.258, 9.972, 1.804], [11.438, 10.633, 7.505], [3.527, 6.407, 7.351], [4.298, 0.202, 10.896]], "Ge": [[1.829, 3.364, 12.139], [0.305, 5.852, 5.795], [6.756, 10.1, 2.219], [4.353, 5.783, 14.68], [8.925, 4.241, 0.105], [10.693, 9.589, 10.936], [1.342, 11.905, 9.342], [14.53, 2.698, 9.562], [4.849, 13.031, 10.08], [11.815, 1.142, 1.997], [14.162, 0.132, 2.177], [12.016, 12.048, 1.035], [6.835, 9.08, 5.705], [3.683, 7.887, 5.381], [8.955, 0.563, 5.358], [8.917, 6.317, 11.915], [0.176, 9.301, 6.47]], "Te": [[5.791, 14.205, 14.534], [8.721, 4.852, 9.729], [11.479, 8.078, 4.347], [4.193, 3.564, 13.121], [6.93, 12.103, 11.364], [8.334, 12.087, 1.402], [8.506, 11.063, 5.55], [13.744, 0.932, 7.811], [5.303, 13.194, 7.531], [11.19, 8.32, 8.729], [9.273, 5.579, 6.009], [1.287, 11.71, 6.735], [7.322, 14.435, 3.702], [12.984, 10.218, 5.319], [10.123, 10.837, 14.732], [7.839, 2.081, 1.094], [5.274, 2.756, 4.699], [2.677, 14.717, 7.192], [13.365, 4.506, 4.876], [1.833, 13.457, 3.322], [1.02, 8.067, 15.096], [13.865, 10.34, 1.694], [3.708, 7.851, 13.01], [13.074, 3.242, 0.913], [7.676, 1.381, 7.484], [10.936, 12.878, 3.275], [7.885, 11.836, 8.156], [5.98, 4.692, 9.42], [10.465, 1.649, 10.053], [2.027, 6.928, 10.969], [10.545, 2.347, 4.17], [4.526, 3.315, 2.054], [11.017, 12.169, 10.564], [11.35, 5.894, 12.769], [1.989, 3.107, 9.524], [1.286, 14.528, 9.602], [6.758, 1.038, 11.22], [5.144, 8.963, 8.72], [1.785, 12.071, 0.954], [10.004, 5.673, 2.039], [13.509, 13.566, 4.199], [0.231, 5.432, 12.403], [12.36, 0.143, 11.368], [2.14, 5.806, 1.151], [4.872, 11.43, 3.473], [5.017, 6.936, 3.27], [13.214, 13.996, 14.949], [7.253, 5.799, 13.902], [5.246, 9.683, 0.094], [9.962, 0.53, 0.174], [12.441, 9.05, 12.882], [8.331, 8.881, 11.724], [1.178, 8.03, 4.309], [0.982, 1.953, 3.958], [2.477, 4.441, 5.862], [10.667, 3.282, 13.506], [2.581, 12.202, 12.804], [14.337, 11.063, 12.458], [10.739, 14.241, 6.658], [14.774, 7.192, 7.947], [12.831, 4.572, 8.846], [13.808, 6.712, 1.076], [0.58, 1.268, 13.094]]}}, "run_times": ["melt and quench on a learned NEP in LAMMPS, and an anneal on PET-MAD-S 1.6, 6 runs (98 to 102 atoms): 2,488 to 2,569 s each on 4 vCPUs (AMD EPYC).", "r²SCAN+rVV10 relaxation in VASP, 6 runs (98 to 102 atoms): 1,116 to 2,278 s each on 16 vCPUs (AMD EPYC, Intel Xeon).", "r²SCAN response to a field in VASP, 3 runs (98 to 102 atoms): 2,344 to 4,785 s each on 16 vCPUs (AMD EPYC, Intel Xeon).", "r²SCAN+rVV10 force constants in VASP, 3 runs (98 to 102 atoms): 533 to 897 s each on 16 vCPUs (AMD EPYC).", "r²SCAN+rVV10 elastic constants in VASP, 6 runs (98 to 102 atoms): 894 to 1,615 s each on 16 vCPUs (AMD EPYC, Intel Xeon).", "HSE06 levels in VASP, 4 runs (98 to 102 atoms): 216 to 354 s each on 16 vCPUs (AMD EPYC, Intel Xeon).", "r²SCAN optical spectrum in VASP, 4 runs (98 to 102 atoms): 773 to 883 s each on 16 vCPUs (AMD EPYC, Intel Xeon).", "r²SCAN response to a field in VASP, with no result: 6,803 s on 16 vCPUs (Intel Xeon)."]}